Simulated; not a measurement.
{"property": "core-level binding energies and their shifts (XPS)", "surface": "α-quartz SiO₂(10-10) with 7.6 vicinal silanols per nm²", "species": "What this step leaves on the surface.", "step": "First ligand exchange, on α-quartz SiO₂(10-10) with 7.6 vicinal silanols per nm²: SiH₃(NiPr₂) binds at O–H and loses NiPr₂ as HNiPr₂", "equation": "O–H* + SiH₃(NiPr₂) → O–SiH₃* + HNiPr₂", "notation": "A star marks what is bound to the surface. NiPr₂ is diisopropylamido.", "molecules": ["SiH₃(NiPr₂), (diisopropylamino)silane (DIPAS)", "HNiPr₂, diisopropylamine"], "structure_from": "r²SCAN+rVV10 in our DFT code relaxed it, after a search with a learned potential. In that functional the step's energy is -0.65 eV, where a negative one is downhill. That doesn't show that the step occurs, and the product may have lower forms.", "series": ["Core levels after a step on several surfaces: SiH₃(NiPr₂) binds at X–H and loses NiPr₂ as HNiPr₂, changing the surface"], "slab": "The slab was cut from the bulk crystal, with six planes of Si. Its lowest layers are held at the bulk's places, and their cut bonds are capped with OH. Its top was annealed with the learned potential PET-MAD-S 1.6, and r²SCAN+rVV10 then chose among several forms. Here its cell has 31 Si, 70 O and 22 H in all, on 1.31 nm², which makes 0.76 of the added species per nm².", "definition": "A binding energy is the energy that takes one electron out of that atom's core shell, with the other electrons relaxed and the nuclei held, as in the main line of an X-ray photoelectron spectrum (XPS). It counts from the clean face's vacuum level, with the substrate's own lines held where they are on the clean face, as spectra are aligned in practice. A measured spectrum counts from the sample's Fermi level, and so lies several eV lower, so it's the distances between the lines here, the substrate's included, that compare with one. A shift is this line less the other, so that a positive one is a higher binding energy. Its initial-state part is the change in the depth of the shell's Kohn–Sham level without a hole, and its final-state part is the rest, which is negative where the hole is better screened. Satellites, multiplets and vibrations are left out.", "method": "Plane-wave PAW DFT in VASP 6.6.1, in r²SCAN, HSE06 and PBEsol, all on that one structure, with a cutoff of 450 eV, real-space projectors, Gaussian smearing of 0.05 eV, the Γ point, and the Coulomb kernel cut off across the vacuum. The PAW files are Si_GW, O and H. Each energy is the difference of two self-consistent total energies, with and without the hole (ΔSCF). The hole is spherical and has no spin, and the rest of the core is frozen. The runs have no spin. The electron leaves the slab. Our own classical correction turns the thin slab, with a hole in every cell, into a thick solid with one hole. It treats the hole as a charge in a layered dielectric (after Komsa and Pasquarello, Phys. Rev. Lett. 110, 095505, 2013), whose permittivity is the slab's own answer to a field in r²SCAN. With a hole the bands' fillings are held, with few or no empty bands, so VASP's warnings of too few bands and of their order are expected. The energy is minimised until a step gains under 3 meV, or for at most 16 steps (twice, if those still gain over 30), in PBEsol from the ground state's orbitals, and then in each other functional from the last one's. That aims at the state which grows out of the ground state, though where the hole pulls an empty level down, electrons can drift into it. Charges are Bader's, from critic2, and count the hole's own. They're only a rough guide to a shift, since a hole makes its atom's basin swell, and the border between two atoms of one element moves easily. So a species' gain of Bader electrons overstates what the hole draws from the slab, most of all where its atom is bonded to the surface. A bond here is a distance within about 0.4 Å of the sum of two covalent radii. For H that is 0.3 Å, so a line's fragment may be named without an H that bridges to the surface.", "scale": "The calculation gives only differences, so each functional is made to match one measured line of each element, which no shift depends on: Si 2p3/2 at 107.1 eV in SiH4 gas (our estimate from the 107.3 eV that Ozaki et al., 2016 give for Si 2p, which we take for the doublet's centre); O 1s at 539.9 eV in H2O gas (as given by Ozaki et al., 2016).", "known_errors": "Our lab check was on OH, water and small molecules on oxides, half of them on TiO₂. r²SCAN missed 14 measured shifts between two lines of one element in one sample by 0.30 eV on average, or 11% of their mean size (HSE06 by 0.31 eV and PBEsol by 0.29 eV), and by 1.1 at most, and had the right sign in 14 of the 14 of 0.2 eV or more. It missed 4 distances between lines of unlike elements by 0.34 eV on average, or 0.16% (HSE06 by 0.26 eV and PBEsol by 0.53 eV), and by 0.5 at most. That met our own marks. It had no case like this one, with such a species on this sort of substrate, so these values' errors may be larger. On the molecules by which we chose the PAW files, r²SCAN's shifts differed on average from those of all-electron PySCF, whose whole core relaxes, by 0.18 eV for Si (7%; 6 molecules; 0.11 eV in the final-state part alone) and 0.03 eV for O (2%; 8 molecules; 0.05 eV in the final-state part alone). In tests on a few insulators and semiconductors, a line moved by 0.03 eV on average and 0.16 at most with the holes twice as far apart, at the same coverage (21 holes, in PBEsol); by 0.03 eV on average and 0.10 at most with a thicker slab (9 holes, in PBEsol); by 0.01 eV on average and 0.08 at most with a finer k-mesh (15 holes, in PBEsol); by 0.03 eV on average and 0.13 at most with a cutoff of 600 eV and exact projectors (9 holes, in r²SCAN). Between our thin slabs of one compound, the distance of the substrate's own lines from each other varies by up to about 0.4 eV (0.7 in SrTiO₃). No shift of a surface species from a free molecule was checked against measurements, and such a one also has the error of the face's vacuum level. The lines are for this coverage, and include the field of the species in the other cells. In three PBEsol tests outside metals, a quarter of the coverage moved a line by 0.14 to 0.37 eV, or 14 to 27% of the species' change to the vacuum level. A line also depends on its structure: bonds 0.02 Å shorter moved one molecule's Hf 4f by 0.22 eV.", "substrate": {"about": "Its own lines are of a hole on one atom near the clean slab's middle, which is only 5 Å under its outermost atoms, moved by their initial-state shifts to the mean of that element's atoms there.", "binding_energy_eV": {"Si 2p3/2": {"r²SCAN": 108.79, "HSE06": 108.83, "PBEsol": 108.53}, "O 1s": {"r²SCAN": 538.12, "HSE06": 538.09, "PBEsol": 538.08}}, "electronic_permittivity_in_the_slab's_middle_in_r²SCAN": 2.4, "change_of_the_vacuum_level_from_the_clean_face's_in_r²SCAN_eV": -0.13}, "lines": [{"line": "Si 2p3/2", "atom": "Si1", "which_is": "Si in SiH3, bonded to 3 H, and to O of the surface", "atoms_like_it_with_itself": 1, "bond_lengths_ang": {"H": [1.47, 1.48, 1.48], "surface O": [1.67]}, "height_over_the_clean_face's_outermost_heavy_atom_ang": 1.3, "binding_energy_eV": {"r²SCAN": 107.41, "HSE06": 107.43, "PBEsol": 107.3}, "shifts": [{"from": "the substrate's own line", "eV": {"r²SCAN": -1.38, "HSE06": -1.4, "PBEsol": -1.23}, "initial-state_part_in_r²SCAN_eV": -1.45, "final-state_part_in_r²SCAN_eV": 0.07}, {"from": "free SiH3(NiPr2)'s Si bonded to 3 H and N", "eV": {"r²SCAN": 1.0, "HSE06": 0.99, "PBEsol": 0.91}, "initial-state_part_in_r²SCAN_eV": 1.36, "final-state_part_in_r²SCAN_eV": -0.36}], "in_r²SCAN": {"bader_charge_without_and_with_the_hole_e": [2.77, 2.19], "species'_gain_of_bader_electrons_with_the_hole": 0.25, "correction_for_the_hole's_images_already_included_eV": 2.63}}, {"line": "O 1s", "atom": "O2", "which_is": "surface O bonded to Si, and to Si of the species", "atoms_like_it_with_itself": 1, "bond_lengths_ang": {"Si": [1.63], "species Si": [1.67]}, "hydrogen_bonds": ["accepted from O, 1.78 Å from the H"], "height_over_the_clean_face's_outermost_heavy_atom_ang": -0.2, "binding_energy_eV": {"r²SCAN": 538.29, "HSE06": 538.25, "PBEsol": 538.29}, "shifts": [{"from": "the substrate's own line", "eV": {"r²SCAN": 0.18, "HSE06": 0.16, "PBEsol": 0.21}, "initial-state_part_in_r²SCAN_eV": 0.21, "final-state_part_in_r²SCAN_eV": -0.03}], "in_r²SCAN": {"bader_charge_without_and_with_the_hole_e": [-1.63, -0.93], "correction_for_the_hole's_images_already_included_eV": 2.48}}], "agreement_of_the_functionals": {"shifts_whose_sign_they_agree_on": 3, "shifts_whose_sign_they_disagree_on": 0, "their_mean_span": "0.10 eV, or 12% of the shifts' mean size"}, "clean_face's_top_atoms'_binding_energies_in_r²SCAN_eV": ["O bonded to H and Si, 0.0 Å deep: 538.27", "O bonded to H and Si, 0.3 Å deep: 538.90", "Si bonded to 4 O, 1.3 Å deep: 108.78", "O bonded to 2 Si, 1.1 Å deep: 538.25", "O bonded to 2 Si, 1.6 Å deep: 538.41", "O bonded to 2 Si, 2.6 Å deep: 538.11"], "structure": {"about": "In Å, with z along the outward normal. The atoms with lines are numbered, and the rest of the species and the slab's nearest atoms follow.", "cell_ang": [[11.121, 0.0, 0.0], [0.937, 11.766, 0.0], [0.0, 0.0, 22.0]], "atoms": ["Si1 0.00 0.00 0.00", "O2 0.54 -0.48 -1.51", "H -0.98 1.10 -0.13", "H 1.18 0.48 0.76", "H -0.57 -1.20 0.64", "Si 1.10 0.39 -2.77", "H 1.19 -2.12 -1.33", "O 0.91 1.95 -2.41", "O 0.31 -0.02 -4.11", "O 2.68 0.14 -2.96", "H -3.24 0.18 -1.28", "O 1.60 -3.00 -1.29", "O -2.89 -0.73 -1.24", "O -1.60 2.48 -2.87", "O -3.78 1.80 -1.57", "O 0.00 4.04 -1.26", "Si -0.15 3.16 -2.60", "O -1.77 -2.78 -2.35"]}, "run_times": ["the ground state of a slab in VASP, in PBEsol and then r²SCAN and then HSE06, with its answer to a field (123 atoms): 811 s on 16 vCPUs (Intel Xeon).", "a core hole of a slab in VASP, in PBEsol and then r²SCAN and then HSE06, 2 runs (123 atoms): 515 to 550 s each on 16 vCPUs (AMD EPYC)."]}